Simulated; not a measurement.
{"series": "Quadrupole couplings: oxygen vacancies in amorphous In–Ga oxide (In:Ga = 1:1)", "what_changes": "the site", "about": "These values are gathered from the members' own records, and the series may have further members that aren't given here. A pair of members is compared in the methods that have both. The methods disagree on it if two put it in opposite orders, each by more than any stated margin, and it's otherwise too close to tell if one is within that margin. Signs are counted likewise. A percentage is null where the mean size is within the margin. Agreement between methods doesn't show that they're right.", "quantities": [{"quantity": "the size of ⁷¹Ga's C_Q at the most changed metal within 4 Å at charge +2, in MHz", "methods_and_checks": ["Plane-wave PAW DFT in VASP 6.6.1, with the potentials In_d, Ga_d_GW, Zn, O and H, at 450 eV, in a periodic amorphous cell of about 72 metal atoms, made self-consistent at the one k-point (¼, ¼, ¼). Each run begins with a rough one in PBEsol, which in a charged cell gives a BRMIX warning, as it starts from neutral atoms. Every run is a single point at a structure that r²SCAN relaxed in our DFT code, in a cell that a learned potential had quenched. A defect's structure is a minimum from a search about one site. It needn't be the lowest there, nor its charge the stable one. The cell has one defect for about 100 O, and a uniform background cancels any charge. Its O are matched to the perfect film's by the least movement, which also names any vacant site, and a distance from the defect is from the nearest of that site and its H. r²SCAN and LAK are meta-GGAs, and HSE06 is a screened hybrid. A quadrupole coupling, as NMR sees it, is C_Q = eQV_zz/h, where V_zz is the largest principal value in size of the electric field gradient at the nucleus, with the atoms at rest and no spin. η is that tensor's asymmetry, from 0 to 1, and near 1 the sign of C_Q means little. The cores are frozen, so their polarisation is left out. The atoms described are any H, any hydroxyl's O, the nearest metal to any H on metal and, where electrons are trapped, the nearby metal or pair of metals whose spheres gain most s electrons in r²SCAN. Beside an H, those must also match the metals that hold the electrons in our DFT code. If that leaves no O or no metal, the most changed one is added, which is that within 4 Å whose 1s level the defect moves most, up or down. In, Ga and Zn count as bonded to O within 2.65, 2.35 and 2.5 Å, and to H within 2.45, 2.2 and 2.25, and H to O within 1.3. Against PySCF's r²SCAN with all electrons in 11 small molecules, the gradients at In, Ga and Zn were on average 10 to 12% too small with the usual potentials, and 2 to 4% with semicore ones, which free the next s and p shells. With either they were about 4% too small at O, and 3% too large at H. In four cells of amorphous InGaZnO₄, semicore potentials raised In's by 10%, Ga's by 9% and Zn's by 4%. No value here is corrected for that. In five defects' cells with the usual potentials, a cutoff of 600 eV or four k-points moved an element's in r²SCAN by under 1% on average. No larger cell was tried, and no second code has repeated a film. Against seven measured couplings of Zn, Ga and O in crystalline oxides and hydroxides, r²SCAN's median miss was 20%, which misses our bar of 15%, LAK's 20% and HSE06's 18%. r²SCAN's were 20 to 26% too small at three Ga, 43% at the one Zn, and up to 17% too large at three O. With semicore potentials, which we tried afterwards, its median miss was 18%. We found none at In or H, or in a film."], "members": [{"member": "cell 1, site 124, Ga 49 (5 O)", "note": "Its form leaves a lasting rearrangement of the film. Its form lies over another that a wider search found at its site.", "r²SCAN": 11.4, "LAK": 11.4, "HSE06": 11.8}, {"member": "cell 1, site 124, from a later search, Ga 49 (5 O)", "note": "Its form leaves a lasting rearrangement of the film. Its form lies over another that a wider search found at its site.", "r²SCAN": 11.2, "LAK": 11.1, "HSE06": 11.6}, {"member": "cell 1, site 163, Ga 46 (5 O)", "note": "Its form lies over another that a wider search found at its site.", "r²SCAN": 7.8, "LAK": 7.9, "HSE06": 8.0}, {"member": "cell 1, site 78, Ga 36 (5 O)", "note": "Its form leaves a lasting rearrangement of the film.", "r²SCAN": 25.3, "LAK": 25.6, "HSE06": 26.1}, {"member": "cell 2, site 105, Ga 42 (4 O)", "r²SCAN": 25.1, "LAK": 25.2, "HSE06": 25.8}, {"member": "cell 3, site 149, Ga 68 (5 O)", "note": "Its form lies over another that a wider search found at its site.", "r²SCAN": 25.4, "LAK": 25.5, "HSE06": 26.2}, {"member": "cell 4, site 108, Ga 64 (4 O)", "r²SCAN": 14.5, "LAK": 14.5, "HSE06": 15.1}, {"member": "cell 5, site 99, Ga 41 (5 O)", "note": "Its form lies over another that a wider search found at its site.", "r²SCAN": 24.4, "LAK": 24.7, "HSE06": 25.4}, {"member": "cell 6, site 109, Ga 63 (4 O)", "note": "Its form leaves a lasting rearrangement of the film.", "r²SCAN": 35.2, "LAK": 35.2, "HSE06": 36.6}, {"member": "cell 6, site 76, Ga 40 (4 O)", "r²SCAN": 21.0, "LAK": 20.9, "HSE06": 21.8}]}, {"quantity": "the size of ¹¹⁵In's C_Q at a metal with a share of the trapped electrons at charge 0, in MHz", "methods_and_checks": ["Plane-wave PAW DFT in VASP 6.6.1, with the potentials In_d, Ga_d_GW, Zn, O and H, at 450 eV, in a periodic amorphous cell of about 72 metal atoms, made self-consistent at the one k-point (¼, ¼, ¼). Each run begins with a rough one in PBEsol, which in a charged cell gives a BRMIX warning, as it starts from neutral atoms. Every run is a single point at a structure that r²SCAN relaxed in our DFT code, in a cell that a learned potential had quenched. A defect's structure is a minimum from a search about one site. It needn't be the lowest there, nor its charge the stable one. The cell has one defect for about 100 O, and a uniform background cancels any charge. Its O are matched to the perfect film's by the least movement, which also names any vacant site, and a distance from the defect is from the nearest of that site and its H. r²SCAN and LAK are meta-GGAs, and HSE06 is a screened hybrid. A quadrupole coupling, as NMR sees it, is C_Q = eQV_zz/h, where V_zz is the largest principal value in size of the electric field gradient at the nucleus, with the atoms at rest and no spin. η is that tensor's asymmetry, from 0 to 1, and near 1 the sign of C_Q means little. The cores are frozen, so their polarisation is left out. The atoms described are any H, any hydroxyl's O, the nearest metal to any H on metal and, where electrons are trapped, the nearby metal or pair of metals whose spheres gain most s electrons in r²SCAN. Beside an H, those must also match the metals that hold the electrons in our DFT code. If that leaves no O or no metal, the most changed one is added, which is that within 4 Å whose 1s level the defect moves most, up or down. In, Ga and Zn count as bonded to O within 2.65, 2.35 and 2.5 Å, and to H within 2.45, 2.2 and 2.25, and H to O within 1.3. Against PySCF's r²SCAN with all electrons in 11 small molecules, the gradients at In, Ga and Zn were on average 10 to 12% too small with the usual potentials, and 2 to 4% with semicore ones, which free the next s and p shells. With either they were about 4% too small at O, and 3% too large at H. In four cells of amorphous InGaZnO₄, semicore potentials raised In's by 10%, Ga's by 9% and Zn's by 4%. No value here is corrected for that. In five defects' cells with the usual potentials, a cutoff of 600 eV or four k-points moved an element's in r²SCAN by under 1% on average. No larger cell was tried, and no second code has repeated a film. Against seven measured couplings of Zn, Ga and O in crystalline oxides and hydroxides, r²SCAN's median miss was 20%, which misses our bar of 15%, LAK's 20% and HSE06's 18%. r²SCAN's were 20 to 26% too small at three Ga, 43% at the one Zn, and up to 17% too large at three O. With semicore potentials, which we tried afterwards, its median miss was 18%. We found none at In or H, or in a film."], "members": [{"member": "cell 1, site 124, In 17 (4 O)", "r²SCAN": 275.0, "LAK": 270.0, "HSE06": 290.0}, {"member": "cell 1, site 124, In 29 (3 O)", "r²SCAN": 362.0, "LAK": 372.0, "HSE06": 381.0}, {"member": "cell 1, site 78, In 0 (5 O)", "r²SCAN": 267.0, "LAK": 276.0, "HSE06": 284.0}, {"member": "cell 1, site 78, In 6 (4 O)", "r²SCAN": 299.0, "HSE06": 314.0}, {"member": "cell 2, site 102, In 25 (5 O)", "note": "Its form is shallow in r²SCAN, and may ionise in a larger cell.", "r²SCAN": 268.0, "LAK": 260.0, "HSE06": 280.0}, {"member": "cell 2, site 105, In 4 (4 O)", "r²SCAN": 346.0, "LAK": 350.0, "HSE06": 370.0}, {"r²SCAN": 286.0, "LAK": 299.0, "HSE06": 306.0}, {"r²SCAN": 268.0, "LAK": 285.0}, {"r²SCAN": 272.0, "LAK": 279.0}, {"member": "cell 3, site 149, In 19 (4 O)", "note": "Its form leaves a lasting rearrangement of the film.", "r²SCAN": 406.0, "LAK": 422.0, "HSE06": 432.0}, {"member": "cell 3, site 88, In 2 (4 O)", "note": "Its form leaves a lasting rearrangement of the film."}, {"member": "cell 3, site 88, In 8 (4 O)", "note": "Its form leaves a lasting rearrangement of the film."}, {"member": "cell 4, site 131, In 29 (4 O)", "note": "Its form relaxes to another structure in HSE06.", "r²SCAN": 216.0, "LAK": 217.0, "HSE06": 232.0}, {"member": "cell 4, site 163, In 2 (4 O)", "r²SCAN": 213.0, "LAK": 210.0, "HSE06": 221.0}, {"member": "cell 4, site 163, In 4 (4 O)", "r²SCAN": 277.0, "LAK": 278.0, "HSE06": 293.0}, {"member": "cell 4, site 91, In 15 (4 O)", "LAK": 166.0}, {"member": "cell 5, site 125, In 5 (3 O)", "note": "Its form leaves a lasting rearrangement of the film.", "r²SCAN": 314.0, "LAK": 323.0, "HSE06": 339.0}, {"member": "cell 6, site 76, In 27 (3 O)"}, {"member": "cell 6, site 79, In 15 (4 O)", "LAK": 315.0, "HSE06": 320.0}, {"member": "cell 6, site 79, In 8 (4 O)", "r²SCAN": 190.0, "LAK": 193.0, "HSE06": 203.0}, {"member": "cell 7, site 74, In 21 (5 O)", "r²SCAN": 114.0, "LAK": 110.0, "HSE06": 118.0}, {"member": "cell 7, site 87, In 10 (4 O)", "r²SCAN": 278.0, "LAK": 292.0, "HSE06": 297.0}, {"r²SCAN": 299.0, "LAK": 306.0, "HSE06": 317.0}, {"member": "cell 8, site 73, In 16 (4 O)", "r²SCAN": 211.0, "LAK": 218.0, "HSE06": 224.0}, {"member": "cell 8, site 88, In 22 (4 O)"}]}, {"quantity": "the size of ¹⁷O's C_Q at the most changed O within 4 Å at charge +2, in MHz", "methods_and_checks": ["Plane-wave PAW DFT in VASP 6.6.1, with the potentials In_d, Ga_d_GW, Zn, O and H, at 450 eV, in a periodic amorphous cell of about 72 metal atoms, made self-consistent at the one k-point (¼, ¼, ¼). Each run begins with a rough one in PBEsol, which in a charged cell gives a BRMIX warning, as it starts from neutral atoms. Every run is a single point at a structure that r²SCAN relaxed in our DFT code, in a cell that a learned potential had quenched. A defect's structure is a minimum from a search about one site. It needn't be the lowest there, nor its charge the stable one. The cell has one defect for about 100 O, and a uniform background cancels any charge. Its O are matched to the perfect film's by the least movement, which also names any vacant site, and a distance from the defect is from the nearest of that site and its H. r²SCAN and LAK are meta-GGAs, and HSE06 is a screened hybrid. A quadrupole coupling, as NMR sees it, is C_Q = eQV_zz/h, where V_zz is the largest principal value in size of the electric field gradient at the nucleus, with the atoms at rest and no spin. η is that tensor's asymmetry, from 0 to 1, and near 1 the sign of C_Q means little. The cores are frozen, so their polarisation is left out. The atoms described are any H, any hydroxyl's O, the nearest metal to any H on metal and, where electrons are trapped, the nearby metal or pair of metals whose spheres gain most s electrons in r²SCAN. Beside an H, those must also match the metals that hold the electrons in our DFT code. If that leaves no O or no metal, the most changed one is added, which is that within 4 Å whose 1s level the defect moves most, up or down. In, Ga and Zn count as bonded to O within 2.65, 2.35 and 2.5 Å, and to H within 2.45, 2.2 and 2.25, and H to O within 1.3. Against PySCF's r²SCAN with all electrons in 11 small molecules, the gradients at In, Ga and Zn were on average 10 to 12% too small with the usual potentials, and 2 to 4% with semicore ones, which free the next s and p shells. With either they were about 4% too small at O, and 3% too large at H. In four cells of amorphous InGaZnO₄, semicore potentials raised In's by 10%, Ga's by 9% and Zn's by 4%. No value here is corrected for that. In five defects' cells with the usual potentials, a cutoff of 600 eV or four k-points moved an element's in r²SCAN by under 1% on average. No larger cell was tried, and no second code has repeated a film. Against seven measured couplings of Zn, Ga and O in crystalline oxides and hydroxides, r²SCAN's median miss was 20%, which misses our bar of 15%, LAK's 20% and HSE06's 18%. r²SCAN's were 20 to 26% too small at three Ga, 43% at the one Zn, and up to 17% too large at three O. With semicore potentials, which we tried afterwards, its median miss was 18%. We found none at In or H, or in a film."], "members": [{"member": "cell 1, site 124, O 174 (InGa2)", "note": "Its form leaves a lasting rearrangement of the film. Its form lies over another that a wider search found at its site.", "r²SCAN": 3.72, "LAK": 3.51, "HSE06": 3.88}, {"member": "cell 1, site 124, from a later search, O 174 (InGa2)", "note": "Its form leaves a lasting rearrangement of the film. Its form lies over another that a wider search found at its site.", "r²SCAN": 3.85, "LAK": 3.64, "HSE06": 4.01}, {"note": "Its form leaves a lasting rearrangement of the film.", "r²SCAN": 3.53, "LAK": 3.33, "HSE06": 3.73}, {"member": "cell 1, site 163, O 88 (InGa2)", "note": "Its form lies over another that a wider search found at its site.", "r²SCAN": 5.46, "LAK": 4.99, "HSE06": 5.73}, {"member": "cell 1, site 163, from a later search, O 100 (In2Ga)", "note": "Its form leaves a lasting rearrangement of the film. Its form lies over another that a wider search found at its site.", "r²SCAN": 5.8, "LAK": 5.32, "HSE06": 6.07}, {"member": "cell 1, site 78, O 113 (In2Ga2)", "note": "Its form leaves a lasting rearrangement of the film.", "r²SCAN": 1.85, "HSE06": 1.88}, {"member": "cell 2, site 102, O 121 (In3)", "r²SCAN": 5.48, "LAK": 5.15, "HSE06": 5.73}, {"r²SCAN": 4.11, "LAK": 3.87, "HSE06": 4.3}, {"note": "Its form lies over another that a wider search found at its site.", "r²SCAN": 6.12, "LAK": 5.73, "HSE06": 6.34}, {"note": "Its form leaves a lasting rearrangement of the film.", "r²SCAN": 5.53, "LAK": 5.12, "HSE06": 5.8}, {"note": "Its form leaves a lasting rearrangement of the film."}, {"r²SCAN": 6.34, "LAK": 5.95, "HSE06": 6.56}, {"member": "cell 3, site 149, O 157 (InGa2)", "note": "Its form lies over another that a wider search found at its site.", "r²SCAN": 4.3, "LAK": 4.06, "HSE06": 4.47}, {"r²SCAN": 5.25, "LAK": 4.9, "HSE06": 5.5}, {"note": "Its form leaves a lasting rearrangement of the film. Its form lies over another that a wider search found at its site.", "r²SCAN": 2.0, "LAK": 2.0, "HSE06": 2.03}, {"member": "cell 4, site 108, O 79 (In3Ga)", "r²SCAN": 2.95, "LAK": 2.86, "HSE06": 2.98}, {"member": "cell 4, site 131, O 114 (InGa2)", "note": "Its form leaves a lasting rearrangement of the film.", "r²SCAN": 3.04, "LAK": 2.73, "HSE06": 3.22}, {"member": "cell 4, site 163, O 125 (InGa2)", "r²SCAN": 4.2, "LAK": 3.83, "HSE06": 4.41}, {"member": "cell 4, site 91, O 157 (In2Ga2)", "r²SCAN": 4.76, "LAK": 4.5, "HSE06": 4.9}, {"r²SCAN": 3.32, "LAK": 3.15, "HSE06": 3.42}, {"note": "Its form leaves a lasting rearrangement of the film.", "r²SCAN": 5.92, "LAK": 5.53, "HSE06": 6.13}, {"r²SCAN": 2.17, "LAK": 2.07, "HSE06": 2.21}, {"note": "Its form lies over another that a wider search found at its site.", "r²SCAN": 3.84, "LAK": 3.56, "HSE06": 3.97}, {"member": "cell 5, site 99, from a later search, O 123 (In3Ga)", "r²SCAN": 1.68, "LAK": 1.6}, {"member": "cell 6, site 109, O 162 (In2Ga2)", "note": "Its form leaves a lasting rearrangement of the film.", "r²SCAN": 1.71, "LAK": 1.79, "HSE06": 1.64}, {"note": "Its form leaves a lasting rearrangement of the film.", "r²SCAN": 1.66, "LAK": 1.49, "HSE06": 1.79}, {"member": "cell 6, site 76, O 96 (InGa2)", "r²SCAN": 4.73, "LAK": 4.51, "HSE06": 4.88}, {"member": "cell 6, site 79, O 117 (In2Ga)", "r²SCAN": 6.94, "LAK": 6.5, "HSE06": 7.18}, {"r²SCAN": 3.0, "LAK": 2.59, "HSE06": 3.33}, {"note": "Its form relaxes to another structure in HSE06.", "r²SCAN": 5.86, "LAK": 5.33, "HSE06": 6.19}, {"member": "cell 7, site 87, O 126 (In3Ga)", "note": "Its form lies over another that a wider search found at its site.", "r²SCAN": 3.84, "LAK": 3.6, "HSE06": 4.0}, {"r²SCAN": 5.15, "LAK": 4.77, "HSE06": 5.38}, {"member": "cell 8, site 169, O 175 (In3Ga)", "note": "Its form lies over another that a wider search found at its site.", "r²SCAN": 3.32, "LAK": 3.15, "HSE06": 3.51}, {"note": "Its form lies over another that a wider search found at its site.", "r²SCAN": 3.0, "LAK": 2.98, "HSE06": 3.03}, {"note": "Its form lies over another that a wider search found at its site.", "r²SCAN": 3.97, "LAK": 3.66, "HSE06": 4.2}, {"r²SCAN": 1.54, "LAK": 1.48, "HSE06": 1.6}]}, {"quantity": "the size of ¹⁷O's C_Q at the most changed O within 4 Å at charge 0, in MHz", "methods_and_checks": ["Plane-wave PAW DFT in VASP 6.6.1, with the potentials In_d, Ga_d_GW, Zn, O and H, at 450 eV, in a periodic amorphous cell of about 72 metal atoms, made self-consistent at the one k-point (¼, ¼, ¼). Each run begins with a rough one in PBEsol, which in a charged cell gives a BRMIX warning, as it starts from neutral atoms. Every run is a single point at a structure that r²SCAN relaxed in our DFT code, in a cell that a learned potential had quenched. A defect's structure is a minimum from a search about one site. It needn't be the lowest there, nor its charge the stable one. The cell has one defect for about 100 O, and a uniform background cancels any charge. Its O are matched to the perfect film's by the least movement, which also names any vacant site, and a distance from the defect is from the nearest of that site and its H. r²SCAN and LAK are meta-GGAs, and HSE06 is a screened hybrid. A quadrupole coupling, as NMR sees it, is C_Q = eQV_zz/h, where V_zz is the largest principal value in size of the electric field gradient at the nucleus, with the atoms at rest and no spin. η is that tensor's asymmetry, from 0 to 1, and near 1 the sign of C_Q means little. The cores are frozen, so their polarisation is left out. The atoms described are any H, any hydroxyl's O, the nearest metal to any H on metal and, where electrons are trapped, the nearby metal or pair of metals whose spheres gain most s electrons in r²SCAN. Beside an H, those must also match the metals that hold the electrons in our DFT code. If that leaves no O or no metal, the most changed one is added, which is that within 4 Å whose 1s level the defect moves most, up or down. In, Ga and Zn count as bonded to O within 2.65, 2.35 and 2.5 Å, and to H within 2.45, 2.2 and 2.25, and H to O within 1.3. Against PySCF's r²SCAN with all electrons in 11 small molecules, the gradients at In, Ga and Zn were on average 10 to 12% too small with the usual potentials, and 2 to 4% with semicore ones, which free the next s and p shells. With either they were about 4% too small at O, and 3% too large at H. In four cells of amorphous InGaZnO₄, semicore potentials raised In's by 10%, Ga's by 9% and Zn's by 4%. No value here is corrected for that. In five defects' cells with the usual potentials, a cutoff of 600 eV or four k-points moved an element's in r²SCAN by under 1% on average. No larger cell was tried, and no second code has repeated a film. Against seven measured couplings of Zn, Ga and O in crystalline oxides and hydroxides, r²SCAN's median miss was 20%, which misses our bar of 15%, LAK's 20% and HSE06's 18%. r²SCAN's were 20 to 26% too small at three Ga, 43% at the one Zn, and up to 17% too large at three O. With semicore potentials, which we tried afterwards, its median miss was 18%. We found none at In or H, or in a film."], "members": [{"member": "cell 1, site 124, O 97 (In2Ga)", "r²SCAN": 3.86, "LAK": 3.56, "HSE06": 4.02}, {"r²SCAN": 3.92, "LAK": 3.79, "HSE06": 4.05}, {"member": "cell 1, site 78, O 151 (In2Ga)", "r²SCAN": 4.68, "LAK": 4.36, "HSE06": 4.91}, {"member": "cell 2, site 102, O 110 (In2Ga)", "note": "Its form is shallow in r²SCAN, and may ionise in a larger cell.", "r²SCAN": 5.32, "LAK": 4.98, "HSE06": 5.52}, {"member": "cell 2, site 105, O 101 (In2Ga)", "r²SCAN": 5.74, "LAK": 5.3, "HSE06": 6.02}, {"r²SCAN": 4.45, "LAK": 4.2, "HSE06": 4.54}, {"r²SCAN": 5.04, "LAK": 4.68, "HSE06": 5.3}, {"note": "Its form leaves a lasting rearrangement of the film.", "r²SCAN": 5.05, "LAK": 4.67, "HSE06": 5.3}, {"r²SCAN": 5.49, "LAK": 5.19, "HSE06": 5.65}, {"note": "Its form leaves a lasting rearrangement of the film.", "r²SCAN": 4.22, "LAK": 3.94, "HSE06": 4.43}, {"note": "Its form leaves a lasting rearrangement of the film."}, {"r²SCAN": 2.51, "LAK": 2.2, "HSE06": 2.76}, {"member": "cell 4, site 131, O 100 (In4)", "note": "Its form relaxes to another structure in HSE06.", "r²SCAN": 1.73, "LAK": 1.6, "HSE06": 1.79}, {"member": "cell 4, site 163, O 99 (In2Ga)", "r²SCAN": 5.87, "LAK": 5.35, "HSE06": 6.12}, {"member": "cell 4, site 91, O 128 (In2Ga2)", "r²SCAN": 2.3, "LAK": 2.2, "HSE06": 2.57}, {"member": "cell 5, site 125, O 132 (In2Ga)", "note": "Its form leaves a lasting rearrangement of the film.", "r²SCAN": 6.12, "LAK": 5.69, "HSE06": 6.34}, {"r²SCAN": 4.98, "LAK": 4.58, "HSE06": 5.25}, {"member": "cell 5, site 99, O 94 (InGa2)", "r²SCAN": 5.28, "LAK": 4.97, "HSE06": 5.47}, {"member": "cell 6, site 109, O 128 (In2Ga)", "r²SCAN": 4.51, "LAK": 4.08, "HSE06": 4.79}, {"r²SCAN": 3.99, "LAK": 3.85, "HSE06": 4.09}, {"member": "cell 6, site 76, O 96 (In2Ga2)", "r²SCAN": 3.27, "LAK": 3.25, "HSE06": 3.35}, {"member": "cell 6, site 79, O 117 (In2Ga)", "r²SCAN": 5.86, "LAK": 5.4, "HSE06": 6.1}, {"r²SCAN": 4.77, "LAK": 4.66, "HSE06": 4.95}, {"r²SCAN": 4.28, "LAK": 3.78, "HSE06": 4.71}, {"member": "cell 7, site 74, O 163 (Ga3)", "r²SCAN": 6.85, "LAK": 6.51, "HSE06": 7.02}, {"member": "cell 7, site 87, O 97 (InGa2)", "r²SCAN": 6.07, "HSE06": 6.27}, {"r²SCAN": 4.49, "LAK": 4.21, "HSE06": 4.68}, {"r²SCAN": 3.08, "LAK": 2.83, "HSE06": 3.22}, {"r²SCAN": 2.25, "LAK": 2.14, "HSE06": 2.29}, {"member": "cell 8, site 88, O 156 (In3)", "r²SCAN": 5.92, "HSE06": 6.2}]}, {"quantity": "the size of ⁷¹Ga's C_Q at a metal with a share of the trapped electrons at charge 0, in MHz", "methods_and_checks": ["Plane-wave PAW DFT in VASP 6.6.1, with the potentials In_d, Ga_d_GW, Zn, O and H, at 450 eV, in a periodic amorphous cell of about 72 metal atoms, made self-consistent at the one k-point (¼, ¼, ¼). Each run begins with a rough one in PBEsol, which in a charged cell gives a BRMIX warning, as it starts from neutral atoms. Every run is a single point at a structure that r²SCAN relaxed in our DFT code, in a cell that a learned potential had quenched. A defect's structure is a minimum from a search about one site. It needn't be the lowest there, nor its charge the stable one. The cell has one defect for about 100 O, and a uniform background cancels any charge. Its O are matched to the perfect film's by the least movement, which also names any vacant site, and a distance from the defect is from the nearest of that site and its H. r²SCAN and LAK are meta-GGAs, and HSE06 is a screened hybrid. A quadrupole coupling, as NMR sees it, is C_Q = eQV_zz/h, where V_zz is the largest principal value in size of the electric field gradient at the nucleus, with the atoms at rest and no spin. η is that tensor's asymmetry, from 0 to 1, and near 1 the sign of C_Q means little. The cores are frozen, so their polarisation is left out. The atoms described are any H, any hydroxyl's O, the nearest metal to any H on metal and, where electrons are trapped, the nearby metal or pair of metals whose spheres gain most s electrons in r²SCAN. Beside an H, those must also match the metals that hold the electrons in our DFT code. If that leaves no O or no metal, the most changed one is added, which is that within 4 Å whose 1s level the defect moves most, up or down. In, Ga and Zn count as bonded to O within 2.65, 2.35 and 2.5 Å, and to H within 2.45, 2.2 and 2.25, and H to O within 1.3. Against PySCF's r²SCAN with all electrons in 11 small molecules, the gradients at In, Ga and Zn were on average 10 to 12% too small with the usual potentials, and 2 to 4% with semicore ones, which free the next s and p shells. With either they were about 4% too small at O, and 3% too large at H. In four cells of amorphous InGaZnO₄, semicore potentials raised In's by 10%, Ga's by 9% and Zn's by 4%. No value here is corrected for that. In five defects' cells with the usual potentials, a cutoff of 600 eV or four k-points moved an element's in r²SCAN by under 1% on average. No larger cell was tried, and no second code has repeated a film. Against seven measured couplings of Zn, Ga and O in crystalline oxides and hydroxides, r²SCAN's median miss was 20%, which misses our bar of 15%, LAK's 20% and HSE06's 18%. r²SCAN's were 20 to 26% too small at three Ga, 43% at the one Zn, and up to 17% too large at three O. With semicore potentials, which we tried afterwards, its median miss was 18%. We found none at In or H, or in a film."], "members": [{"r²SCAN": 21.3, "LAK": 23.4, "HSE06": 22.4}, {"member": "cell 1, site 163, Ga 42 (3 O)", "r²SCAN": 14.6, "LAK": 15.0, "HSE06": 15.0}, {"member": "cell 1, site 163, Ga 53 (3 O)", "r²SCAN": 18.9, "LAK": 20.7, "HSE06": 20.0}, {"member": "cell 2, site 102, Ga 38 (4 O)", "note": "Its form is shallow in r²SCAN, and may ionise in a larger cell.", "r²SCAN": 12.7, "LAK": 14.0, "HSE06": 13.8}, {"member": "cell 2, site 105, Ga 52 (3 O)", "r²SCAN": 23.9, "LAK": 25.1, "HSE06": 25.1}, {"r²SCAN": 19.0, "LAK": 19.3, "HSE06": 19.6}, {"r²SCAN": 18.1, "LAK": 19.7, "HSE06": 19.0}, {"r²SCAN": 17.4, "LAK": 19.0, "HSE06": 18.0}, {"note": "Its form leaves a lasting rearrangement of the film.", "r²SCAN": 22.3, "LAK": 22.8, "HSE06": 23.4}, {"note": "Its form leaves a lasting rearrangement of the film.", "r²SCAN": 23.8, "LAK": 24.6, "HSE06": 24.8}, {"member": "cell 3, site 149, Ga 68 (4 O)", "note": "Its form leaves a lasting rearrangement of the film.", "r²SCAN": 17.4, "LAK": 18.4, "HSE06": 17.9}, {"member": "cell 4, site 108, Ga 53 (3 O)", "r²SCAN": 38.7, "LAK": 40.0, "HSE06": 40.2}, {"member": "cell 4, site 108, Ga 64 (3 O)", "r²SCAN": 20.6, "LAK": 21.0, "HSE06": 21.3}, {"member": "cell 4, site 131, Ga 51 (3 O)", "note": "Its form relaxes to another structure in HSE06.", "r²SCAN": 12.8, "LAK": 12.8}, {"member": "cell 5, site 125, Ga 48 (3 O)", "note": "Its form leaves a lasting rearrangement of the film.", "r²SCAN": 18.8, "LAK": 19.3, "HSE06": 19.3}, {"r²SCAN": 11.2, "LAK": 11.0, "HSE06": 11.0}, {"member": "cell 5, site 99, Ga 43 (3 O)", "r²SCAN": 22.9, "LAK": 24.3, "HSE06": 24.3}, {"member": "cell 5, site 99, Ga 67 (3 O)", "r²SCAN": 14.0, "LAK": 14.8, "HSE06": 14.6}, {"member": "cell 6, site 109, Ga 48 (3 O)", "r²SCAN": 25.3, "LAK": 26.1, "HSE06": 26.2}, {"member": "cell 6, site 109, Ga 63 (3 O)", "r²SCAN": 19.1, "LAK": 20.8, "HSE06": 20.2}, {"member": "cell 6, site 76, Ga 40 (4 O)", "r²SCAN": 20.3, "LAK": 21.8, "HSE06": 21.2}, {"r²SCAN": 16.3, "LAK": 17.8, "HSE06": 17.5}, {"r²SCAN": 14.5, "LAK": 16.1, "HSE06": 15.4}, {"r²SCAN": 9.3, "LAK": 8.8, "HSE06": 9.8}, {"member": "cell 7, site 74, Ga 64 (3 O)", "r²SCAN": 15.4, "LAK": 17.3, "HSE06": 16.3}, {"member": "cell 7, site 87, Ga 49 (3 O)", "r²SCAN": 12.6, "LAK": 14.2, "HSE06": 13.1}, {"r²SCAN": 23.8, "LAK": 24.4, "HSE06": 24.5}, {"member": "cell 8, site 169, Ga 54 (3 O)", "r²SCAN": 15.4, "LAK": 17.6, "HSE06": 16.8}, {"member": "cell 8, site 73, Ga 62 (3 O)", "r²SCAN": 16.4, "LAK": 17.9, "HSE06": 17.0}, {"member": "cell 8, site 88, Ga 69 (4 O)", "r²SCAN": 18.2, "LAK": 17.3, "HSE06": 18.5}]}, {"quantity": "the size of ¹¹⁵In's C_Q at the most changed metal within 4 Å at charge +2, in MHz", "methods_and_checks": ["Plane-wave PAW DFT in VASP 6.6.1, with the potentials In_d, Ga_d_GW, Zn, O and H, at 450 eV, in a periodic amorphous cell of about 72 metal atoms, made self-consistent at the one k-point (¼, ¼, ¼). Each run begins with a rough one in PBEsol, which in a charged cell gives a BRMIX warning, as it starts from neutral atoms. Every run is a single point at a structure that r²SCAN relaxed in our DFT code, in a cell that a learned potential had quenched. A defect's structure is a minimum from a search about one site. It needn't be the lowest there, nor its charge the stable one. The cell has one defect for about 100 O, and a uniform background cancels any charge. Its O are matched to the perfect film's by the least movement, which also names any vacant site, and a distance from the defect is from the nearest of that site and its H. r²SCAN and LAK are meta-GGAs, and HSE06 is a screened hybrid. A quadrupole coupling, as NMR sees it, is C_Q = eQV_zz/h, where V_zz is the largest principal value in size of the electric field gradient at the nucleus, with the atoms at rest and no spin. η is that tensor's asymmetry, from 0 to 1, and near 1 the sign of C_Q means little. The cores are frozen, so their polarisation is left out. The atoms described are any H, any hydroxyl's O, the nearest metal to any H on metal and, where electrons are trapped, the nearby metal or pair of metals whose spheres gain most s electrons in r²SCAN. Beside an H, those must also match the metals that hold the electrons in our DFT code. If that leaves no O or no metal, the most changed one is added, which is that within 4 Å whose 1s level the defect moves most, up or down. In, Ga and Zn count as bonded to O within 2.65, 2.35 and 2.5 Å, and to H within 2.45, 2.2 and 2.25, and H to O within 1.3. Against PySCF's r²SCAN with all electrons in 11 small molecules, the gradients at In, Ga and Zn were on average 10 to 12% too small with the usual potentials, and 2 to 4% with semicore ones, which free the next s and p shells. With either they were about 4% too small at O, and 3% too large at H. In four cells of amorphous InGaZnO₄, semicore potentials raised In's by 10%, Ga's by 9% and Zn's by 4%. No value here is corrected for that. In five defects' cells with the usual potentials, a cutoff of 600 eV or four k-points moved an element's in r²SCAN by under 1% on average. No larger cell was tried, and no second code has repeated a film. Against seven measured couplings of Zn, Ga and O in crystalline oxides and hydroxides, r²SCAN's median miss was 20%, which misses our bar of 15%, LAK's 20% and HSE06's 18%. r²SCAN's were 20 to 26% too small at three Ga, 43% at the one Zn, and up to 17% too large at three O. With semicore potentials, which we tried afterwards, its median miss was 18%. We found none at In or H, or in a film."], "members": [{"note": "Its form leaves a lasting rearrangement of the film.", "r²SCAN": 214.0, "LAK": 211.0, "HSE06": 225.0}, {"member": "cell 1, site 163, from a later search, In 14 (6 O)", "note": "Its form leaves a lasting rearrangement of the film. Its form lies over another that a wider search found at its site.", "r²SCAN": 240.0, "LAK": 239.0, "HSE06": 252.0}, {"member": "cell 2, site 102, In 25 (5 O)", "r²SCAN": 301.0, "LAK": 298.0, "HSE06": 317.0}, {"note": "Its form lies over another that a wider search found at its site.", "r²SCAN": 220.0, "LAK": 216.0, "HSE06": 238.0}, {"note": "Its form leaves a lasting rearrangement of the film.", "r²SCAN": 394.0, "LAK": 386.0, "HSE06": 414.0}, {"note": "Its form leaves a lasting rearrangement of the film."}, {"r²SCAN": 191.0, "LAK": 188.0, "HSE06": 203.0}, {"member": "cell 3, site 149, from a later search, In 31 (6 O)", "r²SCAN": 285.0, "LAK": 282.0, "HSE06": 299.0}, {"member": "cell 3, site 88, In 34 (5 O)", "note": "Its form leaves a lasting rearrangement of the film. Its form lies over another that a wider search found at its site.", "r²SCAN": 242.0, "LAK": 237.0, "HSE06": 254.0}, {"member": "cell 4, site 131, In 14 (6 O)", "note": "Its form leaves a lasting rearrangement of the film.", "r²SCAN": 141.0, "LAK": 139.0, "HSE06": 149.0}, {"member": "cell 4, site 163, In 30 (5 O)", "r²SCAN": 99.0, "LAK": 96.0, "HSE06": 105.0}, {"member": "cell 4, site 91, In 12 (6 O)", "r²SCAN": 329.0, "LAK": 325.0, "HSE06": 347.0}, {"r²SCAN": 152.0, "LAK": 149.0}, {"member": "cell 5, site 125, In 5 (4 O)", "note": "Its form leaves a lasting rearrangement of the film.", "r²SCAN": 293.0, "LAK": 289.0, "HSE06": 317.0}, {"r²SCAN": 231.0, "LAK": 229.0, "HSE06": 242.0}, {"member": "cell 5, site 99, from a later search, In 14 (5 O)", "r²SCAN": 206.0, "LAK": 202.0, "HSE06": 217.0}, {"note": "Its form leaves a lasting rearrangement of the film.", "r²SCAN": 281.0, "LAK": 277.0, "HSE06": 296.0}, {"member": "cell 6, site 79, In 8 (4 O)", "r²SCAN": 241.0, "LAK": 236.0, "HSE06": 258.0}, {"r²SCAN": 278.0, "LAK": 274.0, "HSE06": 294.0}, {"member": "cell 7, site 74, In 34 (5 O)", "note": "Its form relaxes to another structure in HSE06.", "r²SCAN": 314.0, "LAK": 311.0}, {"member": "cell 7, site 87, In 4 (5 O)", "note": "Its form lies over another that a wider search found at its site.", "r²SCAN": 295.0, "LAK": 290.0, "HSE06": 310.0}, {"r²SCAN": 322.0, "LAK": 317.0, "HSE06": 340.0}, {"member": "cell 8, site 169, In 33 (5 O)", "note": "Its form lies over another that a wider search found at its site.", "r²SCAN": 290.0, "HSE06": 309.0}, {"member": "cell 8, site 73, In 12 (5 O)", "note": "Its form lies over another that a wider search found at its site.", "r²SCAN": 248.0, "LAK": 245.0, "HSE06": 263.0}, {"member": "cell 8, site 73, from a later search, In 16 (5 O)", "note": "Its form lies over another that a wider search found at its site.", "r²SCAN": 162.0, "HSE06": 171.0}, {"member": "cell 8, site 88, In 34 (5 O)", "r²SCAN": 123.0, "LAK": 121.0, "HSE06": 131.0}]}]}